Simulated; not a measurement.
{"series": "Grain boundaries in Co (fcc): the misorientation of the (111) twin, on other planes through [1-10]", "what_changes": "the plane's inclination to (111)", "about": "These values are gathered from the members' own records, and the series may have further members that aren't given here. A pair of members is compared in the methods that have both. The methods disagree on it if two put it in opposite orders, each by more than any stated margin, and it's otherwise too close to tell if one is within that margin. Signs are counted likewise. A percentage is null where the mean size is within the margin. Agreement between methods doesn't show that they're right.", "quantities": [{"quantity": "the boundary's energy, in J/m²", "methods_and_checks": ["DFT at 0 K in the DFT code, on the lowest form that a search with potentials found, but for any that was set aside. The parted faces keep the boundary's repeat, with no larger reconstruction, and may keep part of the boundary. This sort missed its lab check, of clean boundaries in metals. The median of three of our higher-energy boundaries stood for a polycrystal. The energies were measured hot, and ours are at 0 K. Works of separation are unchecked."], "members": [{"member": "0.0°, Σ3 (111)[1-10] symmetric tilt boundary"}, {"member": "29.5°, Σ3 (771)/(113)[1-10] asymmetric tilt boundary"}, {"member": "35.3°, Σ3 (110)/(114)[1-10] asymmetric tilt boundary"}, {"member": "43.3°, Σ3 (55-1)/(117)[1-10] asymmetric tilt boundary"}, {"member": "54.7°, Σ3 (22-1)/(001)[1-10] asymmetric tilt boundary"}, {"member": "80.0°, Σ3 (55-7)/(-1-13)[1-10] asymmetric tilt boundary"}, {"member": "90.0°, Σ3 (112)[1-10] symmetric tilt boundary"}]}, {"quantity": "the work of separation, in J/m²", "methods_and_checks": ["DFT at 0 K in the DFT code, on the lowest form that a search with potentials found, but for any that was set aside. The parted faces keep the boundary's repeat, with no larger reconstruction, and may keep part of the boundary. This sort missed its lab check, of clean boundaries in metals. The median of three of our higher-energy boundaries stood for a polycrystal. The energies were measured hot, and ours are at 0 K. Works of separation are unchecked."], "members": [{"member": "0.0°, Σ3 (111)[1-10] symmetric tilt boundary"}, {"member": "29.5°, Σ3 (771)/(113)[1-10] asymmetric tilt boundary"}, {"member": "35.3°, Σ3 (110)/(114)[1-10] asymmetric tilt boundary"}, {"member": "43.3°, Σ3 (55-1)/(117)[1-10] asymmetric tilt boundary"}, {"member": "54.7°, Σ3 (22-1)/(001)[1-10] asymmetric tilt boundary"}, {"member": "80.0°, Σ3 (55-7)/(-1-13)[1-10] asymmetric tilt boundary"}, {"member": "90.0°, Σ3 (112)[1-10] symmetric tilt boundary"}]}, {"quantity": "the excess volume, in Å³/Å²", "methods_and_checks": ["DFT at 0 K in the DFT code, on the lowest form that a search with potentials found, but for any that was set aside. The parted faces keep the boundary's repeat, with no larger reconstruction, and may keep part of the boundary. This sort missed its lab check, of clean boundaries in metals. The median of three of our higher-energy boundaries stood for a polycrystal. The energies were measured hot, and ours are at 0 K. Works of separation are unchecked."], "members": [{"member": "0.0°, Σ3 (111)[1-10] symmetric tilt boundary"}, {"member": "29.5°, Σ3 (771)/(113)[1-10] asymmetric tilt boundary"}, {"member": "35.3°, Σ3 (110)/(114)[1-10] asymmetric tilt boundary"}, {"member": "43.3°, Σ3 (55-1)/(117)[1-10] asymmetric tilt boundary"}, {"member": "54.7°, Σ3 (22-1)/(001)[1-10] asymmetric tilt boundary"}, {"member": "80.0°, Σ3 (55-7)/(-1-13)[1-10] asymmetric tilt boundary"}, {"member": "90.0°, Σ3 (112)[1-10] symmetric tilt boundary"}]}]}